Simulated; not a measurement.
{"formula": "Ba3Y2MoO9", "space_group": "Immm", "property": "orbital make-up of the electronic states", "method": {"name": "r²SCAN, with Löwdin's projections of the states", "program": "our DFT code", "known_error": "In our tests on 61 crystals, our DFT code and VASP agreed within 0.05 eV on a centre and 1 point on a share nine times in ten, but another choice of orbitals often changes a share by 10 to 60% of itself, and typically moves a centre by 0.1 eV, or by 0.3 for an early metal's d and 0.7 for a metal's p."}, "notes": ["Our DFT code projects the states on free atoms' orbitals, made orthogonal by Löwdin's method, and our own script averages over energy, so counts and shares are approximate.", "A shell's centre is the mean energy of the middle 80% of its filled states, over all its element's atoms, and its marks are the means around their 10% and 90% points. Its count includes its share of the bonds, so a formally empty shell has one too.", "What a shell has below the lowest energy that is counted, as in the 2s bands of N, O and F, is left out, so its count can be short.", "Energies are from the valence-band top, and states are counted down to −12 eV, or −17 for Ba 5p. A shell may have gaps between its marks, so its centre is a mean and needn't be a level. Weight in a distant band can pull a mark far out, and the centre too.", "The shares of the highest filled and the lowest empty state are means over any states that are degenerate with them. Those within 0.3 eV can differ, since a flatter band nearby can outweigh that state.", "The rest of the states lies in shells that aren't named, such as most elements' outer s, or in no orbital, as between the atoms. Most metals' empty p shells aren't projected on, so their neighbours' counts and shares take in part of that weight.", "The empty d shell of Ba is projected on for the shares, and not for the counts.", "The d shells of Ba and Y are wide enough to take in part of the neighbours' states, so their weight in the filled states can be too high.", "These states are calculated without spin–orbit coupling, which would split Ba 5p.", "The remaining notes are on the crystal's structure and ground state.", "The gap in r²SCAN is typically 20 to 30% too narrow, by our tests."], "caution": "The crystal's structure or ground state is in some doubt; see the notes after the results.", "values": {"filled_shells": {"Ba 5p": {"electrons_per_atom": 5.9, "centre_eV": -11.57, "lower_mark_eV": -11.8, "upper_mark_eV": -11.2}, "Y 4d": {"electrons_per_atom": 1.3, "centre_eV": -2.6, "lower_mark_eV": -6.4, "upper_mark_eV": -1.4}, "Mo 4d": {"electrons_per_atom": 3.3, "centre_eV": -4.81, "lower_mark_eV": -5.4, "upper_mark_eV": -4.3}, "O 2p": {"electrons_per_atom": 5.0, "centre_eV": -2.23, "lower_mark_eV": -4.7, "upper_mark_eV": -0.9}}, "shares_within_0.3_eV_of_the_valence_band_top_percent": {"O 2p": 91, "Y 4d": 1, "Mo 4d": 1, "the rest": 7}, "shares_within_0.3_eV_of_the_conduction_band_bottom_percent": {"Mo 4d": 58, "O 2p": 24, "Y 4d": 9, "Ba 5d": 6, "the rest": 4}, "shares_of_the_highest_filled_state_percent": {"O 2p": 92, "the rest": 7}, "shares_of_the_lowest_empty_state_percent": {"Mo 4d": 59, "O 2p": 19, "Y 4d": 12, "Ba 5d": 6, "the rest": 4}}, "structure": {"cell": {"a": 6.029, "b": 8.54, "c": 18.07}, "sites": [["Ba", "4g", 0, 0.2381, 0], ["Ba", "8l", 0, 0.259, 0.3382], ["Y", "2b", 0, 0.5, 0.5], ["Y", "2c", 0.5, 0.5, 0], ["Y", "4i", 0, 0, 0.1719], ["Mo", "4j", 0.5, 0, 0.3348], ["O", "4h", 0, 0.2463, 0.5], ["O", "8l", 0, 0.2731, 0.1701], ["O", "8m", 0.2501, 0, 0.0899], ["O", "8m", 0.2698, 0, 0.2613], ["O", "8m", 0.2757, 0, 0.4108]], "relaxed_in": "r²SCAN", "starting_structure": "a calculated one from the Materials Project"}, "ground_state": {"method": "r²SCAN", "program": "our DFT code", "energy_above_hull_meV_per_atom": 22, "magnetic_order": "none"}, "notes_on_the_results": {"notes": ["The highest energy at which Ba 5p holds most of the states is −11.37 eV, and the next band begins 5.85 eV above that.", "The remaining notes are on the crystal's structure and ground state.", "The crystal lies 22 meV per atom above another structure of this formula, one built by analogy with a form of Ba₃Er₂MoO₉, in space group C2/c."]}, "run_times": {"this_property": ["Our DFT code, r²SCAN single point with density of states, 2 runs (30 atoms, 5×5×5 k-mesh, 10×10×10 k-mesh for the density of states): 87 s to 1.7 min each on 16 vCPUs (AMD EPYC).", "Of these, the runs added for the analysis of the shells (methods run: r²SCAN) used 23 vCPU-minutes.", "Of these, the runs added for the analysis of the band edges (methods run: r²SCAN) used 27 vCPU-minutes.", "A calculation may also rest on runs that weren't added for it."]}}